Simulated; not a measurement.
{"formula": "NiI2", "space_group": "R-3m", "property": "quasiparticle band gap", "method": {"name": "G₀W₀ from r²SCAN, without phonons or spin–orbit coupling, but for the values that name the coupling", "program": "VASP 6.6.1", "known_error": "In our tests on 16 magnetic insulators of 3d metals, G₀W₀ from r²SCAN missed the measured gap, mostly an optical one, by 0.35 eV on average and by 1.1 at worst, and was usually too narrow."}, "notes": ["The d orbitals of Ni are filled as in the ground state, but neither r²SCAN nor G₀W₀ has a U.", "Whether the gap is direct is judged in the zone of the magnetic cell, which is twice as large as the crystal's primitive cell and folds its bands.", "VASP gives the quasiparticle levels, in the ground state's magnetic order, and our own scripts extrapolate them in k-points and basis and interpolate them between k-points.", "The remaining notes are on the crystal's structure and ground state.", "r²SCAN+U+rVV10 can choose the wrong magnetic order, or give one to a crystal that really has none."], "structure": {"cell": {"a": 3.948, "c": 19.913}, "sites": [["Ni", "3a", 0, 0, 0], ["I", "6c", 0, 0, 0.2555]], "relaxed_in": "r²SCAN+U+rVV10 (U = 2.4 eV on Ni)", "starting_structure": "a calculated one from the Materials Project"}, "values": {"band_gap_eV": 2.16, "gap_type": "indirect", "least_direct_gap_eV": 2.35, "numerical_error_eV": 0.11, "band_gap_with_spin_orbit_eV": 1.82, "band_gap_in_r²SCAN_eV": 1.17, "quasiparticle_weight_at_valence_top": 0.75, "quasiparticle_weight_at_conduction_bottom": 0.64}, "measured": ["Measured: band gap 1.7 eV (charge-transfer gap).", "Measured on NiI2 (P-3m1): band gap 2.03 eV (film, 1 layer, 2 K, scanning tunnelling spectroscopy).", "Measured on NiI2 (P-3m1): band gap 1.76 eV (film, 2 layers, 2 K, scanning tunnelling spectroscopy).", "Measured: band gap 1.4 eV (300 K, photocurrent spectroscopy).", "Measured on NiI2 (P-3m1): band gap 2.3 eV (film, 1 layer, scanning tunnelling spectroscopy)."], "ground_state": {"method": "r²SCAN+U+rVV10", "program": "our DFT code", "energy_above_hull_meV_per_atom": 0, "band_gap_eV": 1.63, "band_gap_with_spin_orbit_eV": 1.29, "magnetic_order": "antiferromagnetic"}, "notes_on_the_results": {"notes": ["By their charge within the atoms' spheres, at the nearest k-points that were calculated, the states at the top are 40% I p and 21% Ni d, and those at the bottom 70% Ni d. In these runs r²SCAN's own gap is 1.17 eV. The electrons' permittivity ε∞, in the RPA on r²SCAN's orbitals, is 5.6 on the finest mesh, and 6.5 on the one before. The quasiparticles' weights Z are 0.75 at the top and 0.64 at the bottom.", "Convergence: meshes of 8 and 16 k-points, with the screening and the empty bands cut off at 100 eV, put the two edge states 2.64 eV apart. Extrapolating the mesh changes that by 0.00 eV, and extrapolating the basis by −0.48 eV. These steps are numerical, and only their sum is G₀W₀'s gap. The basis's effect was found on a coarse mesh, with cutoffs of up to 330 eV, and carried to these states by a fit on their orbitals. The gap's numerical error is about ±0.11 eV, mostly from the basis.", "With spin–orbit coupling and the spins along c, the gap is 1.82 eV. The shifts are those of like states in self-consistent r²SCAN+U, at the edges' k-points and others near them in energy. That run has a U of 4 eV, starts from the collinear filling of the d orbitals, and tries no other."]}, "run_times": {"this_property": ["Our DFT code, r²SCAN+U+rVV10 single point with band energies (6 atoms, 256 k-points, bands at 1 k-point, spin-polarised): 14 s on 4 vCPUs (AMD EPYC)."]}}